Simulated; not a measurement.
{"formula": "ZrFe5Al7", "space_group": "Imm2", "property": "plasma frequency and Fermi velocity", "method": {"name": "r²SCAN", "program": "The DFT code and BoltzTraP2 26.3.1", "known_error": "In our tests on 28 metals, its plasma frequencies missed the measured ones by 13% in the median and were mostly too high, most of all in the magnets Fe and FeSn, at 1.7 and 2.6 times the measured."}, "notes": ["BoltzTraP2 interpolated the bands from 463 irreducible k-points. The sums over the Fermi surface are at 300 K, without spin–orbit coupling. The plasma frequency is Drude's, unscreened. All electrons are taken to have one mean free path λ, which isn't calculated. Correlations that make electrons heavier are left out.", "These are the figures of the magnetic order that is given, and can change much with that order.", "The remaining notes are on the crystal's structure and ground state.", "r²SCAN can give a metal moments that are too large, or that the real one lacks, and can choose the wrong order."], "values": {"plasma_frequency_eV": 3.11, "rms_fermi_velocity_1e5_m_per_s": 3.47, "resistivity_times_mean_free_path_1e-16_ohm_m2": 20.1, "lowest_plasma_frequency_eV": 2.63, "highest_plasma_frequency_eV": 3.48, "resistivity_times_mean_free_path_along_best_axis_1e-16_ohm_m2": 16.8, "resistivity_times_mean_free_path_along_worst_axis_1e-16_ohm_m2": 26.2, "spin_polarisation_of_current_percent": 31}, "structure": {"cell": {"a": 4.944, "b": 8.579, "c": 8.588}, "sites": [["Zr", "2a", 0, 0, 0], ["Fe", "2b", 0, 0.5, 0.2714], ["Fe", "8e", 0.2495, 0.2505, 0.7533], ["Al", "2a", 0, 0, 0.3429], ["Al", "2a", 0, 0, 0.6666], ["Al", "2b", 0, 0.5, 0.727], ["Al", "4d", 0, 0.2955, 0.4986], ["Al", "4d", 0, 0.3406, 0.0084]], "relaxed_in": "r²SCAN", "starting_structure": "a calculated one, made by putting other elements into a structure from the Materials Project or the Crystallography Open Database and relaxing it with the learned potential PET-OMat"}, "ground_state": {"method": "r²SCAN", "program": "dft", "energy_above_hull_meV_per_atom": 0, "magnetic_order": "ferromagnetic"}, "notes_on_the_results": {"notes": ["The plasma frequency is 3.48 eV along c, 3.16 along b and 2.63 along a, with a root mean square of 3.11.", "The resistivity times λ is 16.8 × 10⁻¹⁶ Ω m² along c, 19.5 along b and 26.2 along a, with a harmonic mean of 20.1.", "The mean plasma frequency is 2.52 eV for the majority spin and 1.82 eV for the minority spin, which add in squares. In these sums the two spins have 0.18 and 0.25 states per eV and atom, with root-mean-square velocities of 4.38 and 2.65 × 10⁵ m/s. With one relaxation time, the current's spin polarisation is 31%, in favour of the majority spin."]}, "run_times": {"this_property": ["r²SCAN single point with band energies, 5 runs (13 atoms, 576 k-points, spin-polarised): from 41 s (bands at 200 k-points) to 70 s (bands at 463 k-points) on 16 vCPUs (AMD EPYC), summing to 4.5 min.", "BoltzTraP2, band interpolation and Boltzmann transport, 3 runs (13 atoms, 12 bands): from 5 s (72 irreducible k-points) to 9 s (463 irreducible k-points) on 4 vCPUs (AMD EPYC), summing to 20 s.", "Together these used 73 vCPU-minutes."]}}